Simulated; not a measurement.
{"formula": "CsCuMn2Cl8", "space_group": "P-3", "property": "electric field gradients and quadrupole couplings", "method": {"name": "r²SCAN+U+rVV10 (U = 1.7 eV on Mn)", "program": "dft", "known_error": "In our tests on 74 crystals, none a known magnet or with a U, 83 quadrupole couplings lay typically 10% from the measured ones, but small ones can be far off, and in four salts with nearly degenerate d orbitals Fe's Mössbauer splittings were mostly 1.6 to 3 times too large."}, "notes": ["The gradients are for atoms at rest. Vzz is the tensor's principal value of largest size. A coupling is the size of eQVzz/h, for the isotope's tabulated quadrupole moment Q (Stone, IAEA, INDC(NDS)-0833, 2021). A site's number counts its element's sites in the structure's order.", "The gradients are those of the magnetic state, whose order, uneven filling of the orbitals or slight distortion can give a site a gradient or an asymmetry that the structure's symmetry forbids. Where it makes a site's atoms differ, the largest is given. An NQR line leaves out the hyperfine field of that order, which would split it.", "The remaining notes are on the crystal's structure and ground state.", "r²SCAN binds monovalent Cu in halides too weakly against divalent Cu and the metal, by 0.3 to 0.5 eV for each Cu atom in our tests against measurement. So it makes the real CuCl, CuBr and CuI unstable, and halides with less Cu too stable.", "r²SCAN+U+rVV10 can choose the wrong magnetic order, or give one to a crystal that really has none."], "caution": "The crystal's structure or ground state is in some doubt; see the notes after the results.", "structure": {"cell": {"a": 6.274, "c": 8.903}, "sites": [["Cs", "1a", 0, 0, 0], ["Cu", "1b", 0, 0, 0.5], ["Mn", "2d", "1/3", "2/3", 0.279], ["Cl", "2d", "1/3", "2/3", 0.0223], ["Cl", "6g", -0.022, 0.2951, 0.3453]], "relaxed_in": "r²SCAN+U+rVV10 (U = 1.7 eV on Mn)", "starting_structure": "a calculated one from the Alexandria database"}, "values": {"sites": {"Cs": {"Vzz_1e21_V_per_m2": 2.62, "asymmetry": 0.0, "isotope": "133Cs", "quadrupole_coupling_size_MHz": 0.217, "highest_NQR_line_MHz": 0.047}, "Cu": {"Vzz_1e21_V_per_m2": -0.44, "asymmetry": 0.0, "Vzz_axis": "along c", "isotope": "63Cu", "quadrupole_coupling_size_MHz": 2.33, "highest_NQR_line_MHz": 1.16}, "Mn": {"Vzz_1e21_V_per_m2": -1.31, "asymmetry": 0.0, "isotope": "55Mn", "quadrupole_coupling_size_MHz": 10.4, "highest_NQR_line_MHz": 3.13}, "Cl1": {"Vzz_1e21_V_per_m2": 10.1, "asymmetry": 0.0, "isotope": "35Cl", "quadrupole_coupling_size_MHz": 20.0, "highest_NQR_line_MHz": 10.0}, "Cl2": {"Vzz_1e21_V_per_m2": 15.0, "asymmetry": 0.52, "isotope": "35Cl", "quadrupole_coupling_size_MHz": 29.7, "highest_NQR_line_MHz": 15.5}}}, "ground_state": {"method": "r²SCAN+U+rVV10", "program": "dft", "energy_above_hull_meV_per_atom": 83, "magnetic_order": "ferrimagnetic"}, "notes_on_the_results": {"notes": ["By Löwdin's projections, Cu's d orbitals hold 9.31 electrons, and dxy + dx²−y² − (dxz + dyz)/2 − dz² is 0.00, with z along the axis of Vzz. These counts move charge from anions to cations, so they compare only between sites with like neighbours, and to about 0.03 electron. A positive imbalance makes Vzz more positive, but uneven p orbitals, which aren't counted, often outweigh it.", "The remaining notes are on the crystal's structure and ground state.", "The electrons with a U may settle in several states, and this is the lowest that a search found in this cell.", "The crystal has moments on Cu, which has no U, and in our tests on such compounds so narrow a gap in r²SCAN+U+rVV10 was typically a seventh of HSE06's."]}, "run_times": {"this_property": ["r²SCAN+U+rVV10 single point with electric field gradients (12 atoms, 150 k-points, spin-polarised): 37 s on 16 vCPUs (Intel Xeon).", "r²SCAN+U+rVV10 single point (12 atoms, 150 k-points, spin-polarised): 37 s on 16 vCPUs (Intel Xeon).", "Together these used 20 vCPU-minutes."]}}